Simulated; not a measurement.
{"formula": "Ca4Al6WO16", "space_group": "I-43m", "property": "relaxed structure and ground state", "method": {"name": "MS2", "program": "VASP 6.6.1", "in_general": "The crystal is relaxed with density functional theory in VASP, a plane-wave PAW code, using MS2, a meta-GGA functional, with spin. DFT starts from a learned potential's guess (PET-MAD or PET-OMat) where that lies near the starting structure, and from the starting structure too where the guess goes far. A few collinear magnetic orders are tried wherever a moment survives, and the relaxation keeps the starting symmetry unless such an order lowers it. All this is at 0 K, for perfectly ordered crystals, without zero-point energy, spin–orbit coupling, a Hubbard U or long-range dispersion forces. VASP gives the energies, forces and stresses, and our own optimiser moves the atoms and the cell, with the stress corrected for the finite cutoff. In our tests, runs on one structure settled in states up to 0.17 eV per atom apart, and volumes were up to 8% too small."}, "values": {"volume_Å3_per_atom": 15.21, "density_g_per_cm3": 3.08, "formation_energy_eV_per_atom": -3.002, "band_gap_eV": 4.2, "least_direct_gap_eV": 4.2, "magnetic_order": "none"}, "structure": {"cell": {"a": 9.364}, "sites": [["Ca", "8c", 0.2498, 0.2498, 0.2498], ["Al", "12d", 0.25, 0.5, 0], ["W", "2a", 0, 0, 0], ["O", "8c", 0.1095, 0.1095, 0.1095], ["O", "24g", 0.1544, 0.1544, 0.5416]], "relaxed_in": "MS2", "starting_structure": "a calculated one from the Materials Project", "before_relaxation": {"space_group": "I-43m", "cell": {"a": 9.46}, "sites": [["Ca", "8c", 0.249, 0.249, 0.249], ["Al", "12d", 0.25, 0.5, 0], ["W", "2a", 0, 0, 0], ["O", "8c", 0.1104, 0.1104, 0.1104], ["O", "24g", 0.1534, 0.1534, 0.5437]]}}, "notes_on_the_results": {"notes": ["Relaxed Ca₄Al₆WO₁₆: space group I-43m, 27 atoms in the primitive cell, 15.21 Å³ per atom, 3.08 g/cm³", "Neighbours: Ca has 7 O (1 at 2.27, 3 at 2.33 and 3 at 3.01 Å). Al has 4 O at 1.74 Å [AlO₄ tetrahedron, angles 105 to 118°]. W has 4 O at 1.78 Å [WO₄ tetrahedron]. O1 has 1 W at 1.78 Å and 1 Ca at 2.27 Å. O2 has 2 Al at 1.74 Å (143° apart) and 2 Ca at 2.33 and 3.01 Å. The shortest Ca–Al distance is 3.31 Å and Al–Al 3.31 Å.", "Formation energy: −3.002 eV per atom, from fcc Ca (space group Fm-3m), fcc Al (space group Fm-3m), bcc W (space group Im-3m) and O₂ molecules.", "Magnetism: no moments survive from a start with parallel spins.", "Band gap (MS2): 4.20 eV, direct, at Γ."]}, "run_times": {"this_calculation": ["The learned potential PET-MAD, first guess at the structure, which DFT may not use (27 atoms): 17 s on 4 vCPUs (AMD EPYC).", "VASP, MS2 single point, 2 runs (27 atoms): 9.4 min (4×4×4 k-mesh) and 15 min (3×3×3 k-mesh, spin-polarised, light settings) on 4 vCPUs (AMD EPYC).", "The learned potential PET-OMat, finite-difference Hessian to precondition DFT's relaxation (27 atoms): 15 s on 4 vCPUs (AMD EPYC).", "VASP, MS2 relaxation (27 atoms, 3×3×3 k-mesh, 3 steps): 12 min on 16 vCPUs (AMD EPYC).", "VASP, MS2 single point with band energies (27 atoms, 3×3×3 k-mesh, bands at 24 k-points): 8.9 min on 16 vCPUs (Intel Xeon).", "Together these used 7.3 vCPU-hours."]}}